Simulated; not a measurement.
{"formula": "Sr4MnF10", "space_group": "I4/m", "property": "Bader charges", "method": {"name": "r²SCAN+U (U = 1.7 eV on Mn), with Bader's analysis of the density", "program": "our DFT code", "known_error": "In our tests on over 100 crystals, our DFT code's and VASP's mean charges of an element differed by 0.01 e in the median, and by about 0.3 e at most, in perchlorates, where our DFT code's match a calculation with all the electrons."}, "notes": ["A Bader charge is not an oxidation state: in a salt it's usually smaller, and in an alloy it also counts how the atoms share the space.", "Our own script averages the atoms' charges, and gives any maximum of the density on a bond between two like atoms of a non-metal or metalloid to those atoms.", "The remaining notes are on the crystal's structure and ground state.", "In our tests on five chlorides and bromides, the gap in r²SCAN with a U was up to 1.5 eV too narrow. We have tested no fluoride, whose gap may be several eV too narrow.", "r²SCAN+U can choose the wrong magnetic order, or give one to a crystal that really has none."], "caution": "The crystal's structure or ground state is in some doubt; see the notes after the results.", "structure": {"cell": {"a": 8.957, "c": 5.677}, "sites": [["Sr", "8h", 0.2035, 0.3988, 0], ["Mn", "2a", 0, 0, 0], ["F", "4d", 0, 0.5, 0.25], ["F", "16i", 0.0956, 0.1896, 0.2362]], "relaxed_in": "r²SCAN+U (U = 1.7 eV on Mn)", "starting_structure": "a calculated one from the Alexandria database"}, "values": {"mean_charges_e": {"Sr": 1.72, "Mn": 1.69, "F": -0.85}, "mean_basin_volumes_Å3": {"Sr": 16.1, "Mn": 10.8, "F": 15.1}}, "ground_state": {"method": "r²SCAN+U", "program": "our DFT code", "energy_above_hull_meV_per_atom": 35, "magnetic_order": "ferromagnetic", "kind_of_order_is_decided_in_this_method": false}, "notes_on_the_results": {"notes": ["The remaining notes are on the crystal's structure and ground state.", "The magnetic order is undecided, since the lowest states are too close to rank with confidence.", "The gap depends on the order: in r²SCAN+U and on the same k-points, another state, with opposed spins and no net moment, has a gap that is 0.24 eV wider."]}, "run_times": {"this_property": ["Our DFT code, r²SCAN+U single point with Bader charges (15 atoms, 256 k-points, spin-polarised): 20 s on 16 vCPUs (AMD EPYC)."]}}